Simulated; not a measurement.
{"formula": "MgPd4Sn2", "space_group": "R-3m", "property": "Mössbauer parameters", "of": {"nucleus": "119Sn"}, "method": {"name": "r²SCAN", "program": "dft", "known_error": "In our tests its isomer shifts missed 27 measured ones by 0.12 mm/s on average, and its splittings were typically a quarter off, and too large for tin(II)."}, "notes": ["The parameters are for atoms at rest. Velocities are for the γ ray of 23.87 keV. The splitting has the sign of eQVzz, for the excited level's tabulated quadrupole moment Q of −132 mb (Stone, IAEA, INDC(NDS)-0833, 2021).", "The isomer shift is against CaSnO₃ or SnO₂, from the density at the nucleus by a straight line that is fitted to the measured shifts of 27 sites. How well it ranks similar crystals hasn't been tested.", "Spin–orbit coupling is left out, which can move the gradients at and beside Sn. In our tests it moved some heavy elements' by next to nothing, and Bi's in Bi₂Se₃ by over half."], "structure": {"cell": {"a": 4.46, "c": 21.886}, "sites": [["Mg", "3a", 0, 0, 0], ["Pd", "6c", 0, 0, 0.1246], ["Pd", "6c", 0, 0, 0.3755], ["Sn", "6c", 0, 0, 0.2469]], "relaxed_in": "r²SCAN", "starting_structure": "a calculated one from the Alexandria database"}, "values": {"sites": {"Sn": {"isomer_shift_mm_per_s": 1.56, "quadrupole_splitting_mm_per_s": -0.11, "Vzz_1e21_V_per_m2": 1.36, "asymmetry": 0, "Vzz_axis": "along c (towards a neighbouring Pd)"}}}, "ground_state": {"method": "r²SCAN", "program": "dft", "energy_above_hull_meV_per_atom": 86, "magnetic_order": "none"}, "notes_on_the_results": {"notes": ["By Löwdin's projections, Sn's valence shell holds 1.42 s and 2.94 p electrons, of which the p orbital along the axis of Vzz holds 0.98 electrons, and the two across it 0.98 each on average. These counts move charge from anions to cations, so they compare only between sites with like neighbours, and to about 0.03 electron. In our tests an imbalance of under 0.2 electron followed the gradient poorly. In a few test crystals an s electron was worth about +3.6 mm/s of shift, and a p electron −0.4."]}, "run_times": {"this_property": ["r²SCAN single point with electric field gradients (7 atoms, 2,916 k-points): 11 s on 16 vCPUs (AMD EPYC).", "r²SCAN single point with electric field gradients (7 atoms, 1,372 k-points): 17 s on 4 vCPUs (AMD EPYC).", "r²SCAN single point (7 atoms, 864 k-points): 26 s on 4 vCPUs (Intel Xeon).", "Together these used 5.8 vCPU-minutes."]}}